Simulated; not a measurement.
{"formula": "SrCO3", "space_group": "Pnma", "property": "the elastic constants, and the bulk, shear and Young's moduli", "method": {"name": "small strains, starting from the crystal as relaxed in AM05", "program": "VASP 6.6.1", "run_in": "AM05", "as_run": ["VASP strained the relaxed crystal, in AM05."], "by_quantity": ["bulk modulus: AM05, Hill's mean"], "in_general": "The cell is strained slightly along each independent direction, its atoms are relaxed, and the elastic constants are read from the stresses, in the ground state's own method and magnetic order. The moduli are Hill's means for a dense polycrystal at 0 K. They say how a perfect crystal gives at first, and nothing of when it yields or breaks. Our DFT code, VASP or ABINIT gives the forces and stresses, and our own scripts fit the constants to them. Outside our DFT code they also relax the atoms, and they correct VASP's stress for its cutoff."}, "notes": ["VASP strained the relaxed crystal, in AM05."], "structure": {"cell": {"a": 6.047, "b": 5.112, "c": 8.426}, "sites": [["Sr", "4c", 0.244, 0.25, 0.0838], ["C", "4c", 0.0843, 0.25, 0.7418], ["O", "4c", 0.0928, 0.25, 0.5889], ["O", "8d", 0.0854, 0.0313, 0.8189]], "relaxed_in": "AM05", "starting_structure": "a measured one from the Crystallography Open Database"}, "values": {"bulk_modulus_in_GPa": 58, "shear_modulus_in_GPa": 30, "Young's_modulus_in_GPa": 77}, "notes_on_the_results": {"notes": ["Elastic constants in GPa (atoms relaxed under strains of about 1%, x along a and y in the plane of a and b): C₁₁ = 71.5, C₁₂ = 29.6, C₁₃ = 38.8, C₂₂ = 141, C₂₃ = 49.6, C₃₃ = 100, C₄₄ = 35.0, C₅₅ = 32.3, C₆₆ = 24.0.", "A polycrystal, by Hill's mean: bulk modulus 58.3 GPa, shear modulus 30.2 GPa, Young's modulus 77.4 GPa, Poisson's ratio 0.28."]}, "run_times": {"this_calculation": ["The learned potential PET-OMat, finite-difference Hessian to precondition DFT's relaxation, 7 runs (20 atoms): 8 to 12 s each on 4 vCPUs (Intel Xeon), summing to 62 s.", "VASP, AM05 relaxation in a fixed cell for the elastic constants, 7 runs (20 atoms, 72 k-points): from 1.8 min (3 steps) to 7.8 min (4 steps) on 32 vCPUs, summing to 22 min.", "Together these used 12 vCPU-hours."]}}